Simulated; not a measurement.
{"formula": "C7H6BNO3", "space_group": "P2_1/c", "property": "electric field gradients and quadrupole couplings", "method": {"name": "r²SCAN+rVV10", "program": "dft", "known_error": "In our tests on 74 crystals, 83 quadrupole couplings of various elements lay typically 10% from the measured ones, and within 25% four times in five, though small ones can be far off."}, "notes": ["The gradients are for atoms at rest. Vzz is the tensor's principal value of largest size. A coupling is the size of eQVzz/h, for the isotope's tabulated quadrupole moment Q (Stone, IAEA, INDC(NDS)-0833, 2021). A site's number counts its element's sites in the structure's order.", "Our tests had no ²H, and no ¹⁴N in a molecule. Where water or a CH₃, NH₃ or NH₄ group turns, a measured coupling is an average, and can be far smaller.", "The remaining notes are on the crystal's structure and ground state.", "In a crystal of molecules, the gap in r²SCAN+rVV10 was typically 35 to 45% narrower than by G₀W₀ in our tests."], "caution": "Some of these results are doubtful; see the notes after them.", "structure": {"cell": {"a": 8.817, "b": 6.277, "c": 12.893, "beta": 109.52}, "sites": [["C", "4e", 0.0713, 0.0873, 0.3881], ["C", "4e", 0.1231, 0.0392, 0.2997], ["C", "4e", 0.1236, 0.2283, 0.949], ["C", "4e", 0.2231, 0.1784, 0.2696], ["C", "4e", 0.2265, 0.0872, 0.9213], ["C", "4e", 0.273, 0.1345, 0.8297], ["C", "4e", 0.3707, 0.5195, 0.2946], ["H", "4e", -0.0114, 0.5194, 0.9084], ["H", "4e", 0.0845, 0.6069, 0.7537], ["H", "4e", 0.083, 0.1901, 0.0174], ["H", "4e", 0.2629, 0.1417, 0.2007], ["H", "4e", 0.3232, 0.7017, 0.1193], ["H", "4e", 0.4933, 0.6943, 0.8344], ["B", "4e", 0.2963, 0.6147, 0.488], ["O", "4e", 0.2667, 0.6706, 0.5801], ["O", "4e", 0.3997, 0.7419, 0.4536], ["O", "4e", 0.4013, 0.5016, 0.2062], ["N", "4e", 0.4271, 0.6903, 0.3572]], "relaxed_in": "r²SCAN+rVV10", "starting_structure": "a measured one from the Crystallography Open Database"}, "values": {"sites": {"C1": {"Vzz_1e21_V_per_m2": 3.33, "asymmetry": 0.12}, "C2": {"Vzz_1e21_V_per_m2": 3.44, "asymmetry": 0.04}, "C3": {"Vzz_1e21_V_per_m2": 3.34, "asymmetry": 0.07}, "C4": {"Vzz_1e21_V_per_m2": 3.43, "asymmetry": 0.12}, "C5": {"Vzz_1e21_V_per_m2": 3.64, "asymmetry": 0.49}, "C6": {"Vzz_1e21_V_per_m2": 2.47, "asymmetry": 0.63}, "C7": {"Vzz_1e21_V_per_m2": 2.96, "asymmetry": 0.79}, "H1": {"Vzz_1e21_V_per_m2": 2.89, "asymmetry": 0.06, "isotope": "2H", "quadrupole_coupling_size_MHz": 0.2, "highest_NQR_line_MHz": 0.152}, "H2": {"Vzz_1e21_V_per_m2": 2.85, "asymmetry": 0.04, "isotope": "2H", "quadrupole_coupling_size_MHz": 0.197, "highest_NQR_line_MHz": 0.15}, "H3": {"Vzz_1e21_V_per_m2": 2.87, "asymmetry": 0.06, "isotope": "2H", "quadrupole_coupling_size_MHz": 0.198, "highest_NQR_line_MHz": 0.152}, "H4": {"Vzz_1e21_V_per_m2": 2.84, "asymmetry": 0.04, "isotope": "2H", "quadrupole_coupling_size_MHz": 0.196, "highest_NQR_line_MHz": 0.149}, "H5": {"Vzz_1e21_V_per_m2": 3.11, "asymmetry": 0.07, "isotope": "2H", "quadrupole_coupling_size_MHz": 0.215, "highest_NQR_line_MHz": 0.165}, "H6": {"Vzz_1e21_V_per_m2": 2.62, "asymmetry": 0.26, "isotope": "2H", "quadrupole_coupling_size_MHz": 0.181, "highest_NQR_line_MHz": 0.147}, "B": {"Vzz_1e21_V_per_m2": 2.74, "asymmetry": 0.67, "Vzz_axis": "at 90° to its shortest bond (to O)", "isotope": "11B", "quadrupole_coupling_size_MHz": 2.69, "highest_NQR_line_MHz": 1.44}, "O1": {"Vzz_1e21_V_per_m2": 9.96, "asymmetry": 0.14, "isotope": "17O", "quadrupole_coupling_size_MHz": 6.17, "highest_NQR_line_MHz": 1.84}, "O2": {"Vzz_1e21_V_per_m2": 23.0, "asymmetry": 0.13, "isotope": "17O", "quadrupole_coupling_size_MHz": 14.2, "highest_NQR_line_MHz": 4.25}, "O3": {"Vzz_1e21_V_per_m2": -13.1, "asymmetry": 0.87, "isotope": "17O", "quadrupole_coupling_size_MHz": 8.11, "highest_NQR_line_MHz": 2.19}, "N": {"Vzz_1e21_V_per_m2": 11.3, "asymmetry": 0.82, "isotope": "14N", "quadrupole_coupling_size_MHz": 5.57, "highest_NQR_line_MHz": 5.32}}}, "ground_state": {"method": "r²SCAN+rVV10", "program": "dft", "energy_above_hull_meV_per_atom": 315, "magnetic_order": "none"}, "notes_on_the_results": {"notes": ["By Löwdin's projections, B's p orbital along the axis of Vzz holds 0.51 electrons, and the two across it 0.65 each on average. These counts move charge from anions to cations, so they compare only between sites with like neighbours, and to about 0.03 electron. In our tests an imbalance of under 0.2 electron followed the gradient poorly.", "Where the asymmetry is near 1, Vzz's sign and axis say little."]}, "run_times": {"this_property": ["r²SCAN+rVV10 single point with electric field gradients (72 atoms, 60 k-points): 16 s on 16 vCPUs (AMD EPYC).", "r²SCAN+rVV10 single point (72 atoms, 60 k-points): 34 s on 16 vCPUs (Intel Xeon).", "Together these used 13 vCPU-minutes."]}}